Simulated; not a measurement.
{"formula": "Ba2MgAg6Zn", "space_group": "C2/m", "property": "relaxed structure and formation energy", "method": {"name": "r²SCAN", "program": "dft", "known_error": "On alloys and other crystals with few anions or none in our tests, it missed measured formation enthalpies by 0.05 eV per atom and volumes by 1.5% on average. Its competing phases and elements may have used any of our builds. Put on one zero, their energies agreed within 0.13 meV per atom in nine of ten, but about one magnetic run in fifty ended in another state."}, "notes": ["A learned potential took the relaxation's first steps, and DFT finished it. No distortion of lower symmetry was looked for, except any that an order of spins or orbitals brings, so the crystal may be unstable against one.", "The hull is built from a list of measured and predicted phases of these elements, in the same method. Most of those were relaxed by a learned potential and then loosely by DFT, which in a few left the potential's cell as it was.", "In our tests the cohesive energies of 22 transition metals missed by 0.4 eV per atom on average, and a compound carries its elements' errors in proportion.", "The states at the Fermi level are averaged over about 0.1 eV.", "A label such as Ag1 counts that element's sites, in the structure's order.", "The formation energy is relative to bcc Ba, hcp Mg, fcc Ag and hcp Zn.", "Our list of phases has no other structure of this formula, so none was compared."], "structure": {"cell": {"a": 13.05, "b": 5.947, "c": 8.817, "beta": 130.34}, "sites": [["Ba", "4i", 0.247, 0, 0.8065], ["Mg", "2a", 0, 0, 0], ["Ag", "4i", 0.2513, 0, 0.389], ["Ag", "8j", 0.0335, 0.2524, 0.2891], ["Zn", "2d", 0, 0.5, 0.5]], "relaxed_in": "r²SCAN", "before_relaxation": {"source": "a calculated one from the Alexandria database", "space_group": "C2/m", "cell": {"a": 13.219, "b": 6.037, "c": 8.901, "beta": 130.88}, "sites": [["Ba", "4i", 0.2473, 0, 0.8025], ["Mg", "2a", 0, 0, 0], ["Ag", "4i", 0.2507, 0, 0.3899], ["Ag", "8j", 0.03, 0.2522, 0.2845], ["Zn", "2d", 0, 0.5, 0.5]]}}, "values": {"formation_energy_eV_per_atom": -0.145, "energy_above_hull_meV_per_atom": 97, "cohesive_energy_eV_per_atom": 2.59, "band_gap_eV": 0.0, "states_at_fermi_level_per_eV_per_atom": 0.5, "unenhanced_sommerfeld_coefficient_mJ_per_K2_per_mol_of_atoms": 1.18, "density_g_per_cm3": 6.44, "volume_Å3_per_atom": 26.08, "magnetic_order": "none", "dimensions_of_bonding": 3, "is_polar": false, "nearest_neighbours_Å": {"Ag–Zn": 2.62, "Mg–Ag": 2.74, "Ba–Ag": 3.44}, "neighbours": {"Ba": "11 Ag at 3.44 to 3.79 Å, 2 Zn at 3.91 Å and 2 Mg at 3.92 Å", "Mg": "6 Ag (4 at 2.74 and 2 at 2.82 Å) and 4 Ba at 3.92 Å", "Ag1": "1 Zn at 2.72 Å, 4 Ag (2 at 2.79 and 2 at 2.80 Å), 1 Mg at 2.82 Å and 3 Ba (2 at 3.44 and 1 at 3.72 Å) [2 more Ag at 3.57 Å]", "Ag2": "1 Zn at 2.62 Å, 1 Mg at 2.74 Å, 4 Ag at 2.79 to 3.00 Å and 4 Ba at 3.52 to 3.79 Å", "Zn": "6 Ag (4 at 2.62 and 2 at 2.72 Å) and 4 Ba at 3.91 Å"}, "lowest_mixture_of_other_formulas": [{"formula": "BaAg2", "space_group": "P6/mmm", "share_of_atoms": 0.45, "formation_energy_eV_per_atom": -0.291, "structure_is_from": "the Materials Project"}, {"formula": "BaAg3Zn2", "space_group": "Cmcm", "share_of_atoms": 0.3, "formation_energy_eV_per_atom": -0.225, "structure_is_from": "OQMD"}, {"formula": "MgAg", "space_group": "Pm-3m", "share_of_atoms": 0.14, "formation_energy_eV_per_atom": -0.211, "structure_is_from": "the Materials Project"}, {"formula": "Mg3Ag8", "space_group": "C2/m", "share_of_atoms": 0.11, "formation_energy_eV_per_atom": -0.133, "structure_is_from": "Alexandria"}], "energy_above_that_mixture_meV_per_atom": 97}, "notes_on_the_results": {"notes": ["The BaAg₂ in the mixture lies 7 meV per atom below a measured form, which is in space group Imma (COD 2009180).", "No lower state came from starting with parallel spins."]}, "run_times": {"relaxation_and_ground_state": ["The learned potential PET-MAD, first guess at the structure, which DFT may not use (10 atoms): 15 s on 4 vCPUs (AMD EPYC).", "r²SCAN single point, 2 runs (10 atoms): 21 s (144 k-points, light settings) and 30 s (45 k-points, spin-polarised) on 4 vCPUs (Intel Xeon).", "r²SCAN single point, 3 runs (10 atoms): from 9 s (144 k-points, spin-polarised, light settings) to 30 s (360 k-points) on 16 vCPUs (Intel Xeon), summing to 51 s.", "r²SCAN relaxation (10 atoms, 180 k-points, 6 steps): 25 s on 16 vCPUs (Intel Xeon).", "r²SCAN single point with band energies (10 atoms, 180 k-points, bands at 258 k-points): 36 s on 16 vCPUs (Intel Xeon).", "Together these used 34 vCPU-minutes."]}}